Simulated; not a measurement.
{"formula": "Mg4Au5Sn", "space_group": "P4/mmm", "property": "plasma frequency and Fermi velocity", "method": {"name": "r²SCAN", "program": "The DFT code and BoltzTraP2 26.3.1", "known_error": "In our tests on 28 metals, its plasma frequencies missed the measured ones by 13% in the median and were mostly too high, most of all in the magnets Fe and FeSn, at 1.7 and 2.6 times the measured."}, "notes": ["BoltzTraP2 interpolated the bands from 304 irreducible k-points. The sums over the Fermi surface are at 300 K, without spin–orbit coupling. The plasma frequency is Drude's, unscreened. All electrons are taken to have one mean free path λ, which isn't calculated. Correlations that make electrons heavier are left out."], "structure": {"cell": {"a": 3.316, "c": 16.662}, "sites": [["Mg", "2g", 0, 0, 0.0966], ["Mg", "2g", 0, 0, 0.2896], ["Au", "1c", 0.5, 0.5, 0], ["Au", "2h", 0.5, 0.5, 0.1934], ["Au", "2h", 0.5, 0.5, 0.3815], ["Sn", "1b", 0, 0, 0.5]], "relaxed_in": "r²SCAN", "starting_structure": "a calculated one from the Alexandria database"}, "values": {"plasma_frequency_eV": 6.81, "rms_fermi_velocity_1e5_m_per_s": 11.1, "resistivity_times_mean_free_path_1e-16_ohm_m2": 12.4, "lowest_plasma_frequency_eV": 6.29, "highest_plasma_frequency_eV": 7.06, "resistivity_times_mean_free_path_along_best_axis_1e-16_ohm_m2": 11.7, "resistivity_times_mean_free_path_along_worst_axis_1e-16_ohm_m2": 14.1}, "ground_state": {"method": "r²SCAN", "program": "dft", "energy_above_hull_meV_per_atom": 50, "magnetic_order": "none"}, "notes_on_the_results": {"notes": ["The plasma frequency is 7.06 eV in the ab plane and 6.29 along c, with a root mean square of 6.81. On their own k-mesh, these sums have 0.26 states per eV and atom at the Fermi level.", "The resistivity times λ is 11.7 × 10⁻¹⁶ Ω m² in the ab plane and 14.1 along c, with a harmonic mean of 12.4."]}, "run_times": {"this_property": ["r²SCAN single point with band energies (10 atoms, 288 k-points, bands at 56 k-points): 29 s on 4 vCPUs (AMD EPYC).", "r²SCAN single point with band energies, 4 runs (10 atoms, 288 k-points): from 11 s (bands at 128 k-points) to 23 s (bands at 304 k-points) on 16 vCPUs (AMD EPYC), summing to 70 s.", "BoltzTraP2, band interpolation and Boltzmann transport, 3 runs (10 atoms): from 11 s (5 bands, 56 irreducible k-points) to 14 s (6 bands, 304 irreducible k-points) on 4 vCPUs (AMD EPYC), summing to 37 s.", "Together these used 23 vCPU-minutes."]}}